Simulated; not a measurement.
{"formula": "C16H10N4", "space_group": "P-1", "property": "electric field gradients and quadrupole couplings", "method": {"name": "r²SCAN+rVV10", "program": "dft", "known_error": "In our tests on 74 crystals, 83 quadrupole couplings of various elements lay typically 10% from the measured ones, and within 25% four times in five, though small ones can be far off."}, "notes": ["The gradients are for atoms at rest. Vzz is the tensor's principal value of largest size. A coupling is the size of eQVzz/h, for the isotope's tabulated quadrupole moment Q (Stone, IAEA, INDC(NDS)-0833, 2021). A site's number counts its element's sites in the structure's order.", "Our tests had no ²H, and no ¹⁴N in a molecule. Where water or a CH₃, NH₃ or NH₄ group turns, a measured coupling is an average, and can be far smaller."], "caution": "Some of these results are doubtful; see the notes after them.", "values": {"sites": {"C1": {"Vzz_1e21_V_per_m2": -2.49, "asymmetry": 0.06}, "C2": {"Vzz_1e21_V_per_m2": 1.65, "asymmetry": 0.4}, "C3": {"Vzz_1e21_V_per_m2": 1.63, "asymmetry": 0.13}, "C4": {"Vzz_1e21_V_per_m2": -1.99, "asymmetry": 0.8}, "C5": {"Vzz_1e21_V_per_m2": 1.95, "asymmetry": 0.21}, "C6": {"Vzz_1e21_V_per_m2": 1.76, "asymmetry": 0.37}, "C7": {"Vzz_1e21_V_per_m2": 3.21, "asymmetry": 0.13}, "C8": {"Vzz_1e21_V_per_m2": 2.59, "asymmetry": 0.73}, "H1": {"Vzz_1e21_V_per_m2": 2.52, "asymmetry": 0.23, "isotope": "2H", "quadrupole_coupling_size_MHz": 0.174, "highest_NQR_line_MHz": 0.14}, "H2": {"Vzz_1e21_V_per_m2": 2.94, "asymmetry": 0.08, "isotope": "2H", "quadrupole_coupling_size_MHz": 0.203, "highest_NQR_line_MHz": 0.156}, "H3": {"Vzz_1e21_V_per_m2": 2.89, "asymmetry": 0.04, "isotope": "2H", "quadrupole_coupling_size_MHz": 0.2, "highest_NQR_line_MHz": 0.152}, "H4": {"Vzz_1e21_V_per_m2": 2.86, "asymmetry": 0.08, "isotope": "2H", "quadrupole_coupling_size_MHz": 0.197, "highest_NQR_line_MHz": 0.152}, "H5": {"Vzz_1e21_V_per_m2": 2.91, "asymmetry": 0.08, "isotope": "2H", "quadrupole_coupling_size_MHz": 0.201, "highest_NQR_line_MHz": 0.155}, "N1": {"Vzz_1e21_V_per_m2": -6.54, "asymmetry": 0.42, "Vzz_axis": "at 87° to the line to its nearest atom, an H", "isotope": "14N", "quadrupole_coupling_size_MHz": 3.23, "highest_NQR_line_MHz": 2.77}, "N2": {"Vzz_1e21_V_per_m2": -7.81, "asymmetry": 0.05, "Vzz_axis": "at 58° to its shortest bond (to C)", "isotope": "14N", "quadrupole_coupling_size_MHz": 3.86, "highest_NQR_line_MHz": 2.94}}}, "structure": {"cell": {"a": 3.793, "b": 8.28, "c": 9.179, "alpha": 99.14, "beta": 89.8, "gamma": 103.14}, "sites": [["C", "2i", 0.012, 0.0182, 0.1516], ["C", "2i", 0.2181, 0.1255, 0.935], ["C", "2i", 0.2322, 0.1446, 0.0887], ["C", "2i", 0.271, 0.1401, 0.6885], ["C", "2i", 0.2487, 0.5618, 0.2908], ["C", "2i", 0.399, 0.2269, 0.8318], ["C", "2i", 0.3543, 0.6199, 0.1595], ["C", "2i", 0.3897, 0.6584, 0.425], ["H", "2i", 0.1262, 0.082, 0.3884], ["H", "2i", 0.0567, 0.4427, 0.2895], ["H", "2i", 0.2486, 0.5467, 0.0538], ["H", "2i", 0.308, 0.6142, 0.5278], ["H", "2i", 0.4103, 0.2519, 0.1551], ["N", "2i", 0.0291, 0.9939, 0.7001], ["N", "2i", 0.371, 0.1935, 0.562]], "relaxed_in": "r²SCAN+rVV10", "starting_structure": "a measured one from the Crystallography Open Database"}, "ground_state": {"method": "r²SCAN+rVV10", "program": "dft", "energy_above_hull_meV_per_atom": 167, "magnetic_order": "none"}, "notes_on_the_results": {"notes": ["By Löwdin's projections, N1's p orbital along the axis of Vzz holds 1.57 electrons, and the two across it 1.24 each on average; N2's p orbital along the axis of Vzz holds 1.57 electrons, and the two across it 1.18 each on average. These counts move charge from anions to cations, so they compare only between sites with like neighbours, and to about 0.03 electron. In our tests such counts followed large changes of a gradient, but not always those of about 10%.", "Where the asymmetry is near 1, Vzz's sign and axis say little.", "The remaining notes are on the crystal's structure and ground state.", "Its volume ends 6% smaller and its cell's a ends 8% shorter than in the measured structure from which it began. The calculation leaves out thermal and zero-point expansion.", "In our tests on crystals of molecules, so narrow a gap in r²SCAN+rVV10 was typically 25 to 40% narrower than HSE06's, which may itself be too narrow."]}, "run_times": {"this_property": ["r²SCAN+rVV10 single point with electric field gradients (30 atoms, 144 k-points): 10 s on 16 vCPUs (Intel Xeon).", "r²SCAN+rVV10 single point (30 atoms, 144 k-points): 19 s on 16 vCPUs (Intel Xeon).", "Together these used 7.7 vCPU-minutes."]}}